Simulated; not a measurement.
{"formula": "Rb3(B12H12)I", "space_group": "R-3m", "property": "orbital make-up of the electronic states", "method": {"name": "r²SCAN, with Löwdin's projections of the states", "program": "our DFT code", "known_error": "In our tests on 61 crystals, our DFT code and VASP agreed within 0.05 eV on a centre and 1 point on a share nine times in ten, but another choice of orbitals often changes a share by 10 to 60% of itself, and typically moves a centre by 0.1 eV, or by 0.3 for an early metal's d and 0.7 for a metal's p."}, "notes": ["Our DFT code projects the states on free atoms' orbitals, made orthogonal by Löwdin's method, and our own script averages over energy, so counts and shares are approximate.", "A shell's centre is the mean energy of the middle 80% of its filled states, over all its element's atoms, and its marks are the means around their 10% and 90% points. Its count includes its share of the bonds, so a formally empty shell has one too.", "Energies are from the valence-band top, and states are counted down to −12 eV, or −17 for Rb 4p, B 2p and I 5p. A shell may have gaps between its marks, so its centre is a mean and needn't be a level. Weight in a distant band can pull a mark far out, and the centre too.", "The shares of the highest filled and the lowest empty state are means over any states that are degenerate with them. Those within 0.3 eV can differ, since a flatter band nearby can outweigh that state.", "These states are calculated without spin–orbit coupling, which would split I 5p and Rb 4p.", "The remaining notes are on the crystal's structure and ground state.", "The gap in r²SCAN is typically 20 to 30% too narrow, by our tests.", "With spin–orbit coupling a gap in r²SCAN is usually too narrow, so it needn't be nearer the real one than the gap without."], "caution": "Some of these results are doubtful; see the notes after them.", "values": {"filled_shells": {"Rb 4p": {"electrons_per_atom": 6.0, "centre_eV": -9.46, "lower_mark_eV": -9.7, "upper_mark_eV": -9.3}, "B 2p": {"electrons_per_atom": 2.4, "centre_eV": null, "lower_mark_eV": null, "upper_mark_eV": -0.8}, "H 1s": {"electrons_per_atom": 1.0, "centre_eV": -3.13, "lower_mark_eV": -6.3, "upper_mark_eV": -1.0}, "I 5p": {"electrons_per_atom": 5.7, "centre_eV": -0.24, "lower_mark_eV": -0.8, "upper_mark_eV": -0.1}}, "shares_within_0.3_eV_of_the_valence_band_top_percent": {"I 5p": 87, "B 2p": 7, "H 1s": 2, "the rest": 3}, "shares_within_0.3_eV_of_the_conduction_band_bottom_percent": {"H 1s": 11, "B 2p": 8, "I 5p": 1, "the rest": 81}, "shares_of_the_highest_filled_state_percent": {"I 5p": 85, "B 2p": 10, "H 1s": 4, "the rest": 2}, "shares_of_the_lowest_empty_state_percent": {"H 1s": 11, "B 2p": 7, "the rest": 82}}, "structure": {"cell": {"a": 10.406, "c": 11.498}, "sites": [["Rb", "9d", 0.5, 0, 0.5], ["B", "18h", 0.0568, 0.9432, 0.3832], ["B", "18h", 0.0921, 0.9079, 0.5277], ["H", "18h", 0.0972, 0.9028, 0.3006], ["H", "18h", 0.1574, 0.8426, 0.5483], ["I", "3a", 0, 0, 0]], "relaxed_in": "r²SCAN", "starting_structure": "a calculated one from the Materials Project"}, "ground_state": {"method": "r²SCAN", "program": "our DFT code", "energy_above_hull_meV_per_atom": 2, "magnetic_order": "none"}, "notes_on_the_results": {"notes": ["Part of B 2p lies far down, among the s bands, which pull its lower mark down to −8.4 eV, and can pull its centre too, which comes out at −2.90 eV, so neither is given as a value.", "The highest energy at which Rb 4p holds most of the states is −9.07 eV, and the next band begins 3.15 eV above that.", "The rest of the states lies in shells that aren't named, such as most elements' outer s, or in no orbital, as between the atoms. At the conduction-band bottom it is so large that the named shells are a poor description. Most metals' empty p shells aren't projected on, so their neighbours' counts and shares take in part of that weight."]}, "run_times": {"this_property": ["Our DFT code, r²SCAN single point with density of states (28 atoms, 4×4×4 k-mesh, 8×8×8 k-mesh for the density of states): 24 s on 16 vCPUs (Intel Xeon)."]}}